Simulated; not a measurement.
{"formula": "Pd3IrTe8", "space_group": "C2/m", "property": "Bader charges", "method": {"name": "r²SCAN+rVV10, with Bader's analysis of the density", "program": "our DFT code", "known_error": "In our tests on over 100 crystals, our DFT code's and VASP's mean charges of an element differed by 0.01 e in the median, and by about 0.3 e at most, in perchlorates, where our DFT code's match a calculation with all the electrons."}, "notes": ["A Bader charge is not an oxidation state: in a salt it's usually smaller, and in an alloy it also counts how the atoms share the space.", "Our own script averages the atoms' charges, and gives any maximum of the density on a bond between two like atoms of a non-metal or metalloid to those atoms.", "Electrons between the atoms, as in an electride, count as an atom's unless the density has a maximum there.", "The values leave out spin–orbit coupling."], "structure": {"cell": {"a": 10.455, "b": 8.065, "c": 8.69, "beta": 126.52}, "sites": [["Pd", "2a", 0, 0, 0], ["Pd", "4f", 0.25, 0.25, 0.5], ["Ir", "2b", 0, 0.5, 0], ["Te", "4i", 0.0376, 0, 0.3343], ["Te", "4i", 0.4611, 0, 0.6698], ["Te", "8j", 0.211, 0.2553, 0.1584]], "relaxed_in": "r²SCAN+rVV10", "starting_structure": "a calculated one from the Alexandria database"}, "values": {"mean_charges_e": {"Pd": -0.17, "Ir": -0.39, "Te": 0.11}, "mean_basin_volumes_Å3": {"Pd": 18.4, "Ir": 20.1, "Te": 27.4}}, "ground_state": {"method": "r²SCAN+rVV10", "program": "our DFT code", "energy_above_hull_meV_per_atom": 2, "magnetic_order": "none"}, "run_times": {"this_property": ["Our DFT code, r²SCAN+rVV10 single point with Bader charges (12 atoms, 288 k-points): 23 s on 16 vCPUs (AMD EPYC)."]}}